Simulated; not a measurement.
{"formula": "SbO2F", "space_group": "Cc", "property": "point defect", "of": {"defect": "V on Sb's site"}, "method": {"name": "HSE06 supercell at one k-point, with the atoms held where r²SCAN left them after a search in PBEsol, and corrected for its size", "program": "VASP 6.6.1, with our DFT code for the band gap and the permittivities, and pydefect 0.10.1 for the correction", "known_error": "Twelve levels of V to Ni in five semiconductors, none an oxide or halide, lay 0.2 eV too near the valence band on average and up to 0.75."}, "notes": ["Charges from +2 to −2 were calculated, in a supercell of 64 atoms whose images lie 10.1 Å apart. There, at one mean-value k-point, away from Γ, VASP relaxed 22 defect structures with PBEsol, and then, with r²SCAN, the best at each charge that the defect held. A relaxation stops, often at its first step in the second functional, once it is predicted to gain under 4 meV more in the first or 8 meV in the second, and that gain is counted. One that runs out of steps may have up to 50 meV left. The size correction (after Kumagai and Oba) uses a static permittivity of 8.8 to 14.1 by axis.", "An electron that might trap itself beside it wasn't sought.", "The remaining notes are on the crystal's structure and ground state.", "The gap in r²SCAN is typically 20 to 30% too narrow, by our tests."], "caution": "Some of these results are doubtful; see the notes after them.", "values": {"stable_charges": null, "transition_levels": null}, "structure": {"cell": {"a": 8.618, "b": 5.17, "c": 5.468, "beta": 124.58}, "sites": [["Sb", "4a", 0, 0.2185, 0], ["O", "4a", 0.0665, 0.0781, 0.7489], ["O", "4a", 0.2403, 0.3804, 0.2622], ["F", "4a", 0.4315, 0.0559, 0.7495]], "relaxed_in": "r²SCAN", "starting_structure": "a calculated one from the Materials Project"}, "ground_state": {"method": "r²SCAN", "program": "our DFT code", "energy_above_hull_meV_per_atom": 24, "magnetic_order": "none"}, "notes_on_the_results": {"notes": ["VASP then ran HSE06 on two of the defect's structures and on the perfect cell, with the atoms held. Those are the states that were stable in r²SCAN or might become so, with any other spin that lay lowest in PBEsol but that neither of the two could hold, and the hybrid hasn't tested any other charge. The valence-band top is the perfect cell's highest level, moved by r²SCAN's step from its k-point to the true top, and the gap of 3.2 eV is HSE06's by our DFT code. These values leave out spin–orbit coupling, which hardly changes the ground state's gap.", "Its levels in HSE06 aren't settled, since the study in r²SCAN, with self-interaction taken out, traps a hole on it, and the hybrid binds it less than that study does, and by under 0.6 eV if at all, on a structure from that study.", "Counting from the valence-band top, the study from r²SCAN's energies, in the same gap, has (+1/0) at 0.95 eV. That study's energy at a charge of +1 isn't plain r²SCAN's, whose self-interaction tends to spread a carrier. The trapped hole's energy is taken from its orbital, as calculated in the same structure without that carrier. Not all of that study's levels are settled.", "These further numbers aren't settled. By HSE06's own states, at +1 and 0, (+1/0) lies 0.56 eV above the valence-band top.", "The remaining notes are on the crystal's structure and ground state.", "The crystal lies 24 meV per atom above another structure of this formula, one from our own calculations in space group P2_1/c, whose strongest bonds, judged by their lengths, form layers."]}, "run_times": {"this_property": ["Our DFT code, r²SCAN single point (8 atoms, 100 k-points): 8 s on 4 vCPUs (Intel Xeon 6975P-C).", "Our DFT code, HSE06 single point with band energies (8 atoms, 100 k-points, bands at 2 k-points): 24 s on 16 vCPUs (Intel Xeon).", "Our DFT code, r²SCAN single point with band energies (8 atoms, 196 k-points, bands at 4 k-points): 11 s on 4 vCPUs (Intel Xeon).", "Our DFT code, r²SCAN DFPT Γ-point phonons, permittivity and Born charges with their ground state (8 atoms, 144 k-points, further k-points of its own for the field's response): 36 s on 16 vCPUs (Intel Xeon).", "pydefect, finite-size charge corrections, 27 runs: 1 to 4 s each on 4 vCPUs, summing to 76 s.", "Its runs, timed or not, include those on the perfect crystal, and the semilocal search for the defect's structures."]}}